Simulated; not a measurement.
{"series": "Loss of an alkene from X in TaF4X, in the gas", "what_changes": "the ligand X", "about": "These values are gathered from the members' own records, and the series may have further members that aren't given here. A pair of members is compared in the methods that have both. The methods disagree on it if two put it in opposite orders, each by more than any stated margin, and it's otherwise too close to tell if one is within that margin. Signs are counted likewise. A percentage is null where the mean size is within the margin. Agreement between methods doesn't show that they're right.", "quantities": [{"quantity": "the reaction's enthalpy at 298 K, in kJ/mol", "methods_and_checks": ["Single points, in Gaussian bases, on PBE0-D3(BJ) structures, with shared vibrational and spin–orbit terms. CCSD(T) is in a triple-zeta basis, with MP2's correction to quadruple zeta. A member may never have been made. The check that follows covers only the members that are marked as within it. On 16 measured enthalpies of reductive elimination (of H2, CH4, SiH4 or a halogen, mostly from groups 13 and 14), ωB97M-V is off by a mean of 11 kJ/mol (3.7%), and passes the marks that were set beforehand."], "members": [{"member": "TaF4(NHtBu) (X = NHtBu, tert-butylamido)", "ωB97M-V": 64.8, "PBE0-D3(BJ)": 71.0, "r²SCAN-D4": 63.4, "ωB97M(2)": 71.4, "CCSD(T)": 68.2}, {"member": "TaF4(NEtMe) (X = NEtMe, ethylmethylamido)", "ωB97M-V": 75.7, "PBE0-D3(BJ)": 90.5, "r²SCAN-D4": 82.6, "ωB97M(2)": 80.5, "CCSD(T)": 74.4}, {"member": "TaF4(NEt2) (X = NEt2, diethylamido)", "ωB97M-V": 74.6, "PBE0-D3(BJ)": 88.9, "r²SCAN-D4": 81.1, "ωB97M(2)": 79.5, "CCSD(T)": 73.4}, {"member": "TaF4(NiPr2) (X = NiPr2, diisopropylamido)", "ωB97M-V": 66.7, "PBE0-D3(BJ)": 74.9, "r²SCAN-D4": 68.4, "ωB97M(2)": 72.5, "CCSD(T)": 67.2}, {"member": "TaF4(OEt) (X = OEt, ethoxo)", "ωB97M-V": 72.2, "PBE0-D3(BJ)": 85.6, "r²SCAN-D4": 78.4, "ωB97M(2)": 77.1, "CCSD(T)": 71.0}, {"member": "TaF4(OiPr) (X = OiPr, isopropoxo)", "ωB97M-V": 79.4, "PBE0-D3(BJ)": 89.2, "r²SCAN-D4": 82.5, "ωB97M(2)": 85.3, "CCSD(T)": 80.5}, {"member": "TaF4(OtBu) (X = OtBu, tert-butoxo)", "ωB97M-V": 85.8, "PBE0-D3(BJ)": 90.6, "r²SCAN-D4": 86.5, "ωB97M(2)": 92.7, "CCSD(T)": 88.4}], "agreement": {"margin": 4.0, "all methods": {"on_each_member's_sign": {"agree": 7, "disagree": 0}, "on_each_pair's_order": {"agree": 9, "disagree": 0, "too_close_to_tell": 12}}, "PBE0-D3(BJ) against ωB97M-V": {"on_each_member's_sign": {"agree": 7, "disagree": 0}, "on_each_pair's_order": {"agree": 11, "disagree": 0, "too_close_to_tell": 10}, "mean_difference": 10.2, "mean_absolute_difference_as_percent_of_the_mean_size": 13.8, "mean_absolute_difference_in_changes_between_members_as_percent_of_their_mean_size": 55.9}, "r²SCAN-D4 against ωB97M-V": {"on_each_member's_sign": {"agree": 7, "disagree": 0}, "on_each_pair's_order": {"agree": 13, "disagree": 0, "too_close_to_tell": 8}, "mean_difference": 3.39, "mean_absolute_difference_as_percent_of_the_mean_size": 5.1, "mean_absolute_difference_in_changes_between_members_as_percent_of_their_mean_size": 44.6}, "ωB97M(2) against ωB97M-V": {"on_each_member's_sign": {"agree": 7, "disagree": 0}, "on_each_pair's_order": {"agree": 16, "disagree": 0, "too_close_to_tell": 5}, "mean_difference": 5.69, "mean_absolute_difference_as_percent_of_the_mean_size": 7.7, "mean_absolute_difference_in_changes_between_members_as_percent_of_their_mean_size": 11.6}, "CCSD(T) against ωB97M-V": {"on_each_member's_sign": {"agree": 7, "disagree": 0}, "on_each_pair's_order": {"agree": 14, "disagree": 0, "too_close_to_tell": 7}, "mean_difference": 0.557, "mean_absolute_difference_as_percent_of_the_mean_size": 2.2, "mean_absolute_difference_in_changes_between_members_as_percent_of_their_mean_size": 26.1}}}, {"quantity": "the saddle point's enthalpy over the separate reactants at 298 K, in kJ/mol", "methods_and_checks": ["Single points, in Gaussian bases, on PBE0-D3(BJ) structures, with shared vibrational and spin–orbit terms. CCSD(T) is in a triple-zeta basis, with MP2's correction to quadruple zeta. A member may never have been made. The check that follows covers only the members that are marked as within it. A check on 9 measured activation energies (of β-hydride elimination from alkyls of B, Al and Ga, and of the decay of SiH4, Si2H6 and GeH4) missed its marks, as only 5 gave a saddle in PBE0. With ωB97M-V added for such saddles, 9 of the same cases give one, and ωB97M-V is off by a mean of 10 kJ/mol (6.3%), and most on Si2H6, whose saddle lies under its products. Its changes between like molecules are 83% off, and too few are clear for a verdict."], "members": [{"member": "TaF4(NHtBu) (X = NHtBu, tert-butylamido)", "ωB97M-V": 227.4, "PBE0-D3(BJ)": 226.1, "r²SCAN-D4": 209.3, "ωB97M(2)": 232.8, "CCSD(T)": 239.4}, {"member": "TaF4(NEtMe) (X = NEtMe, ethylmethylamido)", "ωB97M-V": 292.7, "PBE0-D3(BJ)": 287.6, "r²SCAN-D4": 271.5, "ωB97M(2)": 291.6, "CCSD(T)": 292.6}, {"member": "TaF4(NEt2) (X = NEt2, diethylamido)", "ωB97M-V": 290.4, "PBE0-D3(BJ)": 284.9, "r²SCAN-D4": 268.5, "ωB97M(2)": 288.6, "CCSD(T)": 289.6}, {"member": "TaF4(NiPr2) (X = NiPr2, diisopropylamido)", "ωB97M-V": 245.7, "PBE0-D3(BJ)": 240.5, "r²SCAN-D4": 224.6, "ωB97M(2)": 245.7, "CCSD(T)": 249.8}, {"member": "TaF4(OEt) (X = OEt, ethoxo)", "ωB97M-V": 217.1, "PBE0-D3(BJ)": 219.5, "r²SCAN-D4": 207.4, "ωB97M(2)": 213.1, "CCSD(T)": 218.2}, {"member": "TaF4(OiPr) (X = OiPr, isopropoxo)", "ωB97M-V": 178.1, "PBE0-D3(BJ)": 181.8, "r²SCAN-D4": 168.0, "ωB97M(2)": 175.3, "CCSD(T)": 183.0}, {"member": "TaF4(OtBu) (X = OtBu, tert-butoxo)", "ωB97M-V": 145.9, "PBE0-D3(BJ)": 147.4, "r²SCAN-D4": 134.3, "ωB97M(2)": 145.8, "CCSD(T)": 155.2}], "agreement": {"margin": 4.0, "all methods": {"on_each_member's_sign": {"agree": 7, "disagree": 0}, "on_each_pair's_order": {"agree": 19, "disagree": 0, "too_close_to_tell": 2}}, "PBE0-D3(BJ) against ωB97M-V": {"on_each_member's_sign": {"agree": 7, "disagree": 0}, "on_each_pair's_order": {"agree": 20, "disagree": 0, "too_close_to_tell": 1}, "mean_difference": -1.36, "mean_absolute_difference_as_percent_of_the_mean_size": 1.5, "mean_absolute_difference_in_changes_between_members_as_percent_of_their_mean_size": 7.1}, "r²SCAN-D4 against ωB97M-V": {"on_each_member's_sign": {"agree": 7, "disagree": 0}, "on_each_pair's_order": {"agree": 19, "disagree": 0, "too_close_to_tell": 2}, "mean_difference": -16.2, "mean_absolute_difference_as_percent_of_the_mean_size": 7.1, "mean_absolute_difference_in_changes_between_members_as_percent_of_their_mean_size": 9.8}, "ωB97M(2) against ωB97M-V": {"on_each_member's_sign": {"agree": 7, "disagree": 0}, "on_each_pair's_order": {"agree": 20, "disagree": 0, "too_close_to_tell": 1}, "mean_difference": -0.629, "mean_absolute_difference_as_percent_of_the_mean_size": 1.0, "mean_absolute_difference_in_changes_between_members_as_percent_of_their_mean_size": 5.1}, "CCSD(T) against ωB97M-V": {"on_each_member's_sign": {"agree": 7, "disagree": 0}, "on_each_pair's_order": {"agree": 20, "disagree": 0, "too_close_to_tell": 1}, "mean_difference": 4.36, "mean_absolute_difference_as_percent_of_the_mean_size": 2.0, "mean_absolute_difference_in_changes_between_members_as_percent_of_their_mean_size": 8.8}}}]}